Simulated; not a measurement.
{"formula": "SrCa2BiP", "space_group": "P4/mmm", "property": "spin–orbit splittings at the band edges", "method": {"name": "r²SCAN with spin–orbit coupling", "program": "dft", "known_error": "In our tests on 11 semiconductors with no atom heavier than tellurium, r²SCAN's split-off energies were typically 5% under the measured ones (in Carrier and Wei, arXiv:cond-mat/0403409), while its gaps are usually too narrow, and its spin splittings have had only one test against measurement (Sakano et al., arXiv:1205.3005)."}, "notes": ["The bands, and so the gap, were made self-consistent with spin–orbit coupling, with no atom moved.", "The remaining notes are on the crystal's structure and ground state.", "Without spin–orbit coupling, the gap in r²SCAN+rVV10 of a compound of Pb, Bi or Po can be far wider than the real one, as it is in PbTe and Bi₂Te₃.", "With spin–orbit coupling a gap in r²SCAN+rVV10 is usually too narrow, so it needn't be nearer the real one than the gap without."], "structure": {"cell": {"a": 5.4, "c": 5.719}, "sites": [["Sr", "1a", 0, 0, 0], ["Ca", "2e", 0, 0.5, 0.5], ["Bi", "1c", 0.5, 0.5, 0], ["P", "1b", 0, 0, 0.5]], "relaxed_in": "r²SCAN+rVV10", "starting_structure": "a calculated one from the Alexandria database"}, "values": {"r²SCAN_gap_without_the_coupling_eV": 0.41, "r²SCAN_gap_with_the_coupling_eV": 0.0}, "ground_state": {"method": "r²SCAN+rVV10", "program": "dft", "energy_above_hull_meV_per_atom": 103, "magnetic_order": "none"}, "notes_on_the_results": {"notes": ["With the coupling any gap is under 0.05 eV in this functional, so there are no band edges to tell of."]}, "run_times": {"this_property": ["r²SCAN single point, 2 runs (5 atoms): 4 s (54 k-points) and 11 s (250 k-points) on 4 vCPUs (AMD EPYC).", "r²SCAN single point with band energies, 2 runs (5 atoms, 128 k-points): 7 s (bands at 3 k-points) and 9 s (bands at 98 k-points) on 4 vCPUs (AMD EPYC).", "r²SCAN+SOC single point with band energies (5 atoms, 5×5×5 k-mesh, with a search for the band edges over many further k-points): 16 s on 16 vCPUs (AMD EPYC).", "Together these used 6.3 vCPU-minutes."]}}